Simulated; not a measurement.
{"defect": "a vacancy of O", "passivant": "H and Cl", "place": "0.3 Å into the amorphous Si₄O₅N₂ from interface 1, Si(001) under Si₄O₅N₂", "stack": "Si₄O₅N₂ on Si(001)", "series": ["the passivants of one O vacancy (at O224, a vacancy of O) in a stack of Si₄O₅N₂ on Si(001), by the passivant"], "model": "The clean cell has 236 atoms and is 11.5 × 11.5 Å in the plane. It repeats 18 Å of Si and 11 Å of amorphous Si₄O₅N₂, with no vacuum. In the plane the Si has r²SCAN's lattice constant (a = 5.444 Å). The film is one small, fully bonded network of about 2.4 g/cm³, which stands in for the glass. The channel's atoms with one, two and three bonds to O or N number 4, 4 and 1 at interface 1, and 4, 5 and 3 at interface 2. The cell is one of 48 networks that were annealed by switching bonds under a model of springs, with six H atoms on chosen sorts of site. The learned potential PET-MAD relaxed the lowest, and r²SCAN chose among eight for a low energy, a clean gap, a small field in the channel and a usual density. The cell was aged until 47 anneals and pushes with PET-MAD proposed nothing that r²SCAN put 0.01 eV lower. r²SCAN then relaxed its atoms and its period. A real interface has many local structures, and this is only one.", "method": "Plane-wave PAW DFT in our DFT code, with waves that fade out about a cutoff of 510 eV and end at 561, the one k-point (¼, ¼, ¼) and 0.01 eV of Gaussian smearing. The meta-GGA r²SCAN and the screened hybrid HSE06 each relaxed all the atoms, at a fixed lattice. The learned potential PET-MAD, which knows no charge, relaxed 46 starts of the bare defect and 52 with the passivant, and proposed their forms. Rough neutral single points, and then the relaxed states' orbitals, suggested which charges could be stable with the Fermi level between about -1.6 and 2.7 eV on HSE06's scale below. No charge past ±4 was tried, nor past ±2 in a cell that differs from the clean one only by an O atom or an added H. r²SCAN relaxed the likeliest forms, and any that were built by rule, with the charge +2, +1 or 0 when bare and +2, +1 or 0 with the passivant. In each charge that the bare defect or the passivated one held, it also relaxed any new form among the lowest two that another learned potential found from those forms and 32 or more distortions. For the bare and the passivated defect that search had two rounds, whose starts and forms are counted together, repeats included. The second had more and other distortions, and handed up to twice as many forms to r²SCAN. HSE06 relaxed the lowest of them, and further starts. Each charge's lowest state was then solved again with a free spin and a search for lower electronic states. A charge counts only if it stays at the defect, and its periodic images are removed by this study's own solution of Komsa and Pasquarello's model for layered dielectrics. The single points are only of the charges that HSE06 holds. So small a cell can't show a shallow level. A layer's band edges are calculated apart, in the same functional on a k-mesh, and lined up by the potential at its inner atoms. They are the bulk material's, and lack a thin layer's confinement, though a monolayer's are those of the lone sheet. A crystal's have r²SCAN's shift from spin–orbit coupling, which nothing else has, and a glass's lie in the tails of its bands. No energy has vibrations or temperature.", "known_errors": "Against 10 measured activation energies of H₂'s reaction with dangling bonds and of the H's loss, with zero-point terms, HSE06 was 0.35 eV off on average (16% of their size). That missed our marks, but beat predicting no change between like cases. The others' mean misses were: HISS 0.36 eV (17%), r²SCAN 0.39 eV (18%). At the Si and Ge of a channel, its barriers counted from H₂ in the gas were on average 0.33 eV too low (21%), and its energies to free an H atom 0.48 eV too high (18%). Some of the measured barriers count from H₂ dissolved in the oxide, which could move that first error by 0.1 eV (6%) either way. Those are all in Si, SiGe, SiC or SiO₂, and no other material's, passivant's or step's energy was checked. r²SCAN's anharmonic X–H stretches were on average 2.6% from 12 measured ones, some of them on free surfaces. That failed our check, as it did no better between like cases than predicting no change. Against 10 measured levels of dangling bonds at Si and SiC under SiO₂, HSE06 was 0.58 eV off on average (28% of the gap). That failed our check, as it did no better between like cases than predicting no change. On Si its +1/0 levels were on average 0.31 eV too low (28%), and its 0/−1 levels 0.13 eV too high (12%). On SiC those of a C adatom over a second-layer C, which may not be the measured centre, were 2.01 eV too high (62%). Against 46 measured levels of main-group defects in bulk crystals, placed in the middle of such stacks' channels, HSE06 gave a value for 43, and was 0.13 eV off on average (7% of the gap). That missed our marks, but beat predicting no change between like cases. Against 24 measured levels of transition metals placed likewise, HSE06 was 0.18 eV off on average (13% of the gap). That passed our check. Against 9 measured levels in insulators, which are less surely assigned, HSE06 gave a value for 7, and was 0.54 eV off on average (8% of the insulator's calculated gap), mostly too low. That missed our marks, but beat predicting no change between like cases. Against 36 measured valence offsets at insulators, HSE06 was 0.73 eV off on average (36% of their size), mostly too low. That missed our marks, but beat predicting no change between like cases. HSE06's isotropic hyperfine couplings were a median of 22% from 9 measured ones. That missed our marks, but beat predicting no change between like cases. A 4×4 k-mesh moved r²SCAN's formation energies of seven defects by up to 0.03 eV (about 1%) in a stack on Si that is 12 Å wide, and a Si vacancy's by 0.18 eV (about 5%) in one of 11 Å. The search for forms had one round unless the method says two, and it can miss a lower one, above all in a glass. After one round, a harder search put some charge over 0.1 eV lower in r²SCAN in 18 of 70 random defects, by 0.55 eV on average (19% of those formation energies) and up to 1.3. After two, a third round did so in 8 of 50 others, by 0.47 eV on average (23% of those formation energies) and up to 1.0. A state with fewer than two unpaired electrons had our DFT code's light search for lower electronic states, and its standard one lowered none of 180 such states. In 139 defects, VASP's r²SCAN levels on the same structures differed by 0.02 eV on average (0.8% of the first layer's HSE06 gap). In 73 cases drawn at random, a wider search from another seed found a passivated form over 0.1 eV lower in r²SCAN for 21, by up to 3.44 eV (74% of its binding energy). In 69 cases, VASP's r²SCAN binding energy on the same structures differed by 0.03 eV on average (0.5%).", "notes": ["Bare: Other charges were tried only in r²SCAN, which gave none that HSE06 took up. This cell can't show a shallow level.", "Bare: The defect may have further levels in its own layer's wider gap, since a charge whose orbital lies in the bands of Si can't be kept on it here.", "With the passivant: The defect may have further levels in its own layer's wider gap, since a charge whose orbital lies in the bands of Si can't be kept on it here.", "With the passivant: In charge 0 it lies 1.5 Å into the amorphous Si₄O₅N₂ from interface 1, Si(001) under Si₄O₅N₂.", "With the passivant: At a level outside the gap of Si, one of the two charges would in time give its carrier to those bands. It stays at the defect here, since this thin cell's gap is wider or its own atoms hold it."], "conventions": "Edges, levels and orbitals count from each functional's own valence edge of Si, where that layer comes nearest to the bare defect. A built-in field makes that edge vary with depth, which moves any energy that changes the charge. A binding energy is what it takes to remove the passivant, and a reaction energy is negative where passivation gives energy off. An energy at an edge or at mid-gap has the Fermi level there in Si, and each defect in its lowest held charge. Atoms keep their numbers in the clean stack, added ones follow those, and z runs across the layers. Each near atom is at its periodic image nearest the defect, so a bond may cross the cell's edge. An IAO charge is an atom's charge in our DFT code's intrinsic atomic orbitals.", "band_edges_eV": {"HSE06": {"Si": {"valence": 0.0, "conduction": 1.13}, "amorphous Si₄O₅N₂": {"valence": -2.48, "conduction": 3.52}}, "HISS": {"Si": {"valence": 0.0, "conduction": 1.41}, "amorphous Si₄O₅N₂": {"valence": -2.81, "conduction": 4.05}}, "TASK": {"Si": {"valence": 0.0, "conduction": 1.0}, "amorphous Si₄O₅N₂": {"valence": -2.36, "conduction": 4.26}}, "r²SCAN": {"Si": {"valence": 0.0, "conduction": 0.76}, "amorphous Si₄O₅N₂": {"valence": -2.09, "conduction": 2.95}}, "G₀W₀ from HSE06, in the bulk crystal, on HSE06's scale, with no like correction to the defect's levels": {"known_error": "G₀W₀'s edges aren't shown to be better than the hybrids'. It has no vertex terms or vibrations, its gap of Si is 1.41 eV, or 26% over the 1.12 measured at room temperature, and a start from r²SCAN made seven crystals' gaps 6 to 15% narrower.", "Si": {"valence": -0.55, "conduction": 0.86}}}, "binding_energy_eV": {"against a free H atom and a free Cl atom": {"with both in charge 0": {"HSE06": 5.13, "HISS": 5.35, "r²SCAN": 5.37}, "at the valence edge": {"HSE06": 5.13, "HISS": 5.35, "r²SCAN": 5.37}, "at mid-gap": {"HSE06": 5.13, "HISS": 5.35, "r²SCAN": 5.37}, "at the conduction edge": {"HSE06": 5.13, "HISS": 5.35, "r²SCAN": 5.37}}}, "reaction_energy_at_mid-gap_eV": {"exchanging atoms with H₂ molecules and Cl₂ molecules": {"HSE06": -1.56, "HISS": -1.88, "r²SCAN": -1.74}, "from HCl": {"HSE06": -0.58, "HISS": -0.86, "r²SCAN": -0.77}}, "effect on the gap of Si": {"bare, it is neutral across the gap; with the passivant, it is neutral across the gap": ["HSE06", "HISS", "TASK", "r²SCAN"]}, "lowest_held_charges_as_the_Fermi_level_rises_through_that_gap": {"bare": {"HSE06": ["0"], "HISS": ["0"], "TASK": ["0"], "r²SCAN": ["0"]}, "passivated": {"HSE06": ["0"], "HISS": ["0"], "TASK": ["0"], "r²SCAN": ["0"]}}, "charge_transition_levels_eV": {"bare": "No deep level was found.", "passivated": {"+2/+1, which are never the lowest together in HSE06": {"HSE06": -0.36, "HISS": -0.29}, "+2/0": {"HSE06": -0.8, "HISS": -0.72}, "+1/0, which are never the lowest together in HSE06": {"HSE06": -1.25, "HISS": -1.15, "TASK": -1.66, "r²SCAN": -1.36}}}, "agreement_of_the_functionals": {"spread_of_the_binding_energy_at_mid-gap": "0.24 eV, or 5% of HSE06's binding energy", "all_give_the_reaction_with_the_elements_one_sign": true}, "bare_at_mid-gap_in_HSE06": [{"charge": "0", "net_spin_moment_mu_B": 0, "atoms": [{"atom": "Si169", "bonds_angstrom": {"O223": 1.653, "O206": 1.688, "N129": 1.821, "Si110": 2.52}, "bond_angles_degrees": [97.5, 97.8, 100.4, 113.4, 116.9, 130.8], "iao_charge": 1.37, "iao_charge_in_the_clean_stack": 1.75}, {"atom": "Si110", "bonds_angstrom": {"Si101": 2.378, "Si102": 2.41, "Si169": 2.52, "Si109": 2.568}, "bond_angles_degrees": [98.8, 100.9, 103.8, 109.2, 120.0, 121.4], "iao_charge": -0.11, "iao_charge_in_the_clean_stack": 0.55}], "distances_across_the_defect_angstrom": {"Si169–Si110": 2.52}, "new_bonds_angstrom": {"Si110–Si169": 2.52}, "largest_move_of_a_host_atom_angstrom": {"within 5 Å": 0.32, "beyond": 0.16}, "included_correction_for_periodic_images_eV": 0.0}], "passivated_in_HSE06": [{"charge": "+2", "net_spin_moment_mu_B": 0, "atoms": [{"atom": "H237", "bonds_angstrom": {"Si110": 1.501}, "iao_charge": -0.09}, {"atom": "Cl238", "bonds_angstrom": {"Si169": 1.986}, "iao_charge": -0.24}, {"atom": "Si169", "bonds_angstrom": {"O223": 1.655, "O206": 1.658, "N129": 1.764, "Cl238": 1.986}, "bond_angles_degrees": [101.8, 102.7, 105.5, 107.7, 116.7, 121.3], "iao_charge": 1.54, "iao_charge_in_the_clean_stack": 1.75}, {"atom": "Si110", "bonds_angstrom": {"H237": 1.501, "Si102": 2.28, "Si101": 2.283}, "bond_angles_degrees": [109.9, 115.2, 127.3], "iao_charge": 0.39, "iao_charge_in_the_clean_stack": 0.55}, {"atom": "Si109", "bonds_angstrom": {"O222": 1.616, "H119": 1.648, "Si105": 2.359, "Si100": 2.382}, "bond_angles_degrees": [94.8, 98.8, 99.2, 110.5, 117.1, 127.4], "iao_charge": 0.8, "iao_charge_in_the_clean_stack": 0.55}], "distances_across_the_defect_angstrom": {"Si169–Si110": 3.82}, "new_bonds_angstrom": {"Si109–H119": 1.65, "Si110–H237": 1.5, "Si169–Cl238": 1.99}, "broken_bonds_angstrom": {"Si109–Si110": 4.59}, "largest_move_of_a_host_atom_angstrom": {"within 5 Å": 1.13, "beyond": 0.13}, "localised_orbitals": [{"eV": -0.18, "spin": "both", "filling": 0.0, "share_on_the_near_atoms": 0.59, "largest_shares": {"Si110": 0.37, "H237": 0.06}}], "included_correction_for_periodic_images_eV": 0.13}, {"charge": "+1", "net_spin_moment_mu_B": 1, "atoms": [{"atom": "H237", "bonds_angstrom": {"Si110": 1.547}, "iao_charge": -0.12}, {"atom": "Cl238", "bonds_angstrom": {"Si169": 1.994}, "iao_charge": -0.26}, {"atom": "Si169", "bonds_angstrom": {"O223": 1.653, "O206": 1.657, "N129": 1.764, "Cl238": 1.994}, "bond_angles_degrees": [101.7, 102.1, 104.3, 106.7, 118.7, 121.7], "iao_charge": 1.54, "iao_charge_in_the_clean_stack": 1.75}, {"atom": "Si110", "bonds_angstrom": {"H237": 1.547, "Si101": 2.324, "Si102": 2.331}, "bond_angles_degrees": [103.2, 105.0, 116.4], "iao_charge": 0.15, "iao_charge_in_the_clean_stack": 0.55}, {"atom": "Si109", "bonds_angstrom": {"H119": 1.62, "O222": 1.623, "Si105": 2.358, "Si100": 2.383}, "bond_angles_degrees": [96.8, 100.4, 100.6, 110.1, 116.2, 126.2], "iao_charge": 0.77, "iao_charge_in_the_clean_stack": 0.55}], "distances_across_the_defect_angstrom": {"Si169–Si110": 3.5}, "new_bonds_angstrom": {"Si109–H119": 1.62, "Si110–H237": 1.55, "Si169–Cl238": 1.99}, "broken_bonds_angstrom": {"Si109–Si110": 4.53}, "largest_move_of_a_host_atom_angstrom": {"within 5 Å": 1.08, "beyond": 0.12}, "hirshfeld_spins": {"Si110": 0.56}, "hyperfine_couplings_MHz": [{"atom": "Si110", "isotope": "Si-29", "isotropic": -345.2, "principal_values": [-485.7, -275.7, -274.3]}, {"atom": "Si91", "isotope": "Si-29", "isotropic": -26.0, "principal_values": [-33.6, -22.6, -21.7]}, {"atom": "Si94", "isotope": "Si-29", "isotropic": -27.0, "principal_values": [-33.1, -24.6, -23.3]}, {"atom": "H237", "isotope": "H-1", "isotropic": -11.5, "principal_values": [-20.6, -11.7, -2.1]}], "localised_orbitals": [{"eV": 0.69, "spin": "down", "filling": 0.0, "share_on_the_near_atoms": 0.67, "largest_shares": {"Si110": 0.33, "H237": 0.07, "Si101": 0.06, "Si102": 0.05}}], "included_correction_for_periodic_images_eV": 0.05}, {"charge": "0", "net_spin_moment_mu_B": 0, "atoms": [{"atom": "H237", "bonds_angstrom": {"Si110": 1.471}, "iao_charge": -0.09}, {"atom": "Cl238", "bonds_angstrom": {"Si169": 2.001}, "iao_charge": -0.27}, {"atom": "Si169", "bonds_angstrom": {"O223": 1.649, "O206": 1.662, "N129": 1.756, "Cl238": 2.001}, "bond_angles_degrees": [101.5, 102.4, 103.8, 105.9, 119.9, 121.4], "iao_charge": 1.56, "iao_charge_in_the_clean_stack": 1.75}, {"atom": "Si110", "bonds_angstrom": {"H237": 1.471, "Si101": 2.344, "Si102": 2.363, "Si109": 2.433}, "bond_angles_degrees": [106.7, 107.3, 109.7, 110.0, 110.3, 112.7], "iao_charge": 0.09, "iao_charge_in_the_clean_stack": 0.55}], "distances_across_the_defect_angstrom": {"Si169–Si110": 3.96}, "new_bonds_angstrom": {"Si110–H237": 1.47, "Si169–Cl238": 2.0}, "largest_move_of_a_host_atom_angstrom": {"within 5 Å": 0.72, "beyond": 0.13}, "included_correction_for_periodic_images_eV": 0.0, "near_atoms_angstrom": {"Si169": [0.09, 0.64, 0.81], "O206": [-0.68, -0.82, 0.94], "H237": [-0.41, -0.66, -1.32], "O223": [1.33, 0.82, -0.26], "N129": [-0.8, 2.14, 0.61], "Cl238": [0.99, 0.77, 2.6], "Si110": [-0.21, -1.24, -2.66], "Si176": [-1.53, -2.23, 1.25], "Si160": [2.45, 2.02, -0.12], "O231": [-2.43, -2.57, -0.06], "N131": [-3.71, -0.32, -1.09], "O215": [3.43, 1.73, 1.13], "Si102": [1.8, -0.5, -3.67], "O212": [-1.56, 2.5, 3.22], "Si109": [-0.22, -3.66, -2.53], "Si101": [-2.05, -0.59, -3.96], "H148": [0.94, 4.12, 2.54], "O194": [1.29, 0.05, 5.03], "O190": [3.66, -0.57, 3.93], "Si170": [2.78, -0.49, 5.29], "O209": [0.55, 3.54, 4.85]}}], "hydrogen's_vibrations_in_r²SCAN": {"charge": "0", "stretches_with_only_that_bond's_atoms_moving_per_cm": [{"bond": "Si110–H237", "length_angstrom": 1.472, "with_H": {"harmonic": 2303, "anharmonic_fundamental": 2243}, "with_D": {"harmonic": 1657, "anharmonic_fundamental": 1626}}]}, "higher_forms_with_the_passivant": {"charge 0": {"r²SCAN": [{"eV_higher": 0.42, "net_spin_moment_mu_B": 0, "new_bonds_angstrom": {"Si110–Cl238": 2.11, "Si169–H237": 1.46}}]}}, "charges_tried_and_not_held_with_the_passivant": {"TASK": {"+2": "a hole lay in the stack's own filled states, wholly or in part"}, "r²SCAN": {"+2": "a hole lay in the stack's own filled states, wholly or in part"}}, "run_times": ["r²SCAN relaxation in our DFT code, 9 runs (235 to 236 atoms): 60 to 543 s each on 16 vCPUs (AMD EPYC, AMD EPYC 9755, Intel Xeon).", "search of the defect's forms with the learned potential PET-MAD, 4 runs (235 to 237 atoms): 188 to 405 s each on 16 vCPUs (Intel Xeon).", "r²SCAN single point with a search for lower states in our DFT code, 2 runs (235 to 236 atoms): 93 to 193 s each on 16 vCPUs (AMD EPYC, Intel Xeon).", "r²SCAN rough single points on the proposed forms in our DFT code, 4 runs (235 to 237 atoms): 35 to 111 s each on 16 vCPUs (AMD EPYC, Intel Xeon).", "relaxations with a learned potential, and not DFT, 6 runs (235 to 237 atoms): 4 to 11 s each on one shared H100.", "HSE06 relaxation in our DFT code, 2 runs (235 to 236 atoms): 245 to 352 s each on 16 vCPUs (AMD EPYC, Intel Xeon).", "HSE06 single point with a search for lower states in our DFT code (236 atoms): 29 s on one H200.", "HSE06 single point with a search for lower states in our DFT code (235 atoms): 1,079 s on 32 vCPUs (AMD EPYC 9755).", "HISS single point with a search for lower states in our DFT code (235 atoms): 490 s on 32 vCPUs (AMD EPYC).", "HISS single point with a search for lower states in our DFT code (236 atoms): 48 s on one H200.", "TASK single point with a search for lower states in our DFT code, 2 runs (235 to 236 atoms): 90 to 304 s each on 16 vCPUs (AMD EPYC, AMD EPYC 9755).", "r²SCAN relaxation in our DFT code, 13 runs (237 atoms): 11 to 23 s each on one H100.", "r²SCAN single point with a search for lower states in our DFT code, 2 runs (237 atoms): 11 to 13 s each on one H100.", "HSE06 relaxation in our DFT code, 3 runs (237 atoms): 21 to 27 s each on one H100.", "HSE06 single point with a search for lower states in our DFT code, 3 runs (237 atoms): 33 to 36 s each on one H100.", "HISS single point with a search for lower states in our DFT code, 3 runs (237 atoms): 45 to 71 s each on one H100.", "TASK single point with a search for lower states in our DFT code, 3 runs (237 atoms): 11 to 24 s each on one H100.", "r²SCAN displacements of hydrogen in our DFT code (237 atoms): 450 s on 16 vCPUs (Intel Xeon Platinum 8488C)."]}